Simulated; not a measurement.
{"formula": "Zr4IrN2", "space_group": "Cmcm", "property": "Bader charges", "method": {"name": "r²SCAN, with Bader's analysis of the density", "program": "our DFT code", "known_error": "In our tests on over 100 crystals, our DFT code's and VASP's mean charges of an element differed by 0.01 e in the median, and by about 0.3 e at most, in perchlorates, where our DFT code's match a calculation with all the electrons."}, "notes": ["Sites are numbered by element in the order of the structure's list, and are given only where an element's atoms differ by 0.05 e or more.", "A Bader charge is not an oxidation state: in a salt it's usually smaller, and in an alloy it also counts how the atoms share the space.", "Our own script averages the atoms' charges, and gives any maximum of the density on a bond between two like atoms of a non-metal or metalloid to those atoms.", "Electrons between the atoms, as in an electride, count as an atom's unless the density has a maximum there.", "The values leave out spin–orbit coupling."], "values": {"mean_charges_e": {"Zr": 1.62, "Ir": -2.58, "N": -1.95}, "charges_of_unlike_sites_e": {"Zr1": 1.83, "Zr2": 1.31, "Zr3": 1.67}, "mean_basin_volumes_Å3": {"Zr": 13.8, "Ir": 28.1, "N": 13.1}}, "structure": {"cell": {"a": 3.323, "b": 11.144, "c": 11.808}, "sites": [["Zr", "4a", 0, 0, 0], ["Zr", "4c", 0, 0.4259, 0.25], ["Zr", "8f", 0, 0.2673, 0.6075], ["Ir", "4c", 0, 0.1099, 0.25], ["N", "8f", 0, 0.3676, 0.059]], "relaxed_in": "r²SCAN", "starting_structure": "a calculated one from the Alexandria database"}, "ground_state": {"method": "r²SCAN", "program": "our DFT code", "energy_above_hull_meV_per_atom": 22, "magnetic_order": "none"}, "run_times": {"this_property": ["Our DFT code, r²SCAN single point with Bader charges (14 atoms, 450 k-points): 14 s on 16 vCPUs (AMD EPYC)."]}}